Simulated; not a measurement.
{"material": "amorphous Ba₀.₇Si₀.₃O₁.₃ on GaN", "family": "amorphous insulators on GaN and silicon carbide", "design": {"channel": "GaN", "host": "Ba", "guest": "Si", "share": 0.3, "nitrogen": 0}, "what": "one periodic stack of amorphous Ba₀.₇Si₀.₃O₁.₃ and GaN(0001), with two interfaces", "formula": "Ba31Ga120H18N120O66Si13", "method": "Quenched from the melt with the learned potential PET-MAD, and partly relaxed in r²SCAN with the channel's inner planes held. The barriers use this stack's line-up, HSE06 edges for the channel, and dielectric-dependent PBE0 edges for the vibrating glass. The channel is two mirrored halves, whose backs are capped with hydrogen and face each other across a gap.", "check_against_measurements": {"summary": "Barriers for holes were compared with 18 photoemission values from three groups, mostly of simple oxides on GaN. A change of insulator within one group's values was 0.63 eV off, against 1.03 eV for predicting no change, but among the metal oxides alone it was hardly better than predicting no change. Barriers for electrons failed the same check (1.6 eV off, no better than no change), and oxynitrides, the interface's own dipole and the other properties are unchecked.", "properties": {"barrier for holes": {"bar": "missed, with an error in a change of 0.63 eV, where 0.5 was allowed and predicting no change gives 1.03", "least_change_taken_as_resolved": "0.65 eV"}}, "failed": {"barrier for electrons": "an error in a change of 1.63 eV, against a bar of 0.50 and 1.60 for predicting no change"}}, "known_limit": "Against 12 measured cases on GaN and SiC, ten of this method's conduction edges were within about 0.8 eV, as often high as low. MgO's was about 3 eV too low, and that of an oxide of Al and Ti 1.5 eV too high. So a change in the barrier for electrons between insulators was no better than predicting none.", "caveats": ["By our own rule, a cell is partly crystallised if its cations' strongest Bragg peak is over half a perfect crystal's. Glassy ones have 0.15 to 0.4 of it, and some lie between.", "The hybrid's gaps of these glasses can miss those of real films by about 2 eV either way. Silica's is 9.9 eV against a measured 8.9 (Afanas'ev and Stesmans, 2000), and MgO's barriers on GaN are 2.3 eV for holes and 0.1 for electrons, against a measured 1.2 and 2.8 (Supardan and colleagues, 2019)."], "quench_ps": 13.8, "partly_crystallised": false, "strongest_bragg_peak_of_the_cations": 0.214, "barriers_ev": {"electrons": 2.522, "holes": -0.196}, "r2scan_gap_at_one_k_point_ev": 1.149, "largest_force_left_ev_angstrom": 0.064, "structure_from_learned_potential": {"lattice_angstrom": [[9.567, 5.524, 0.0], [-9.567, 5.524, 0.0], [0.0, 0.0, 50.653]], "sites_fractional": [["Ga", 0.0037, 0.5027, 0.5518], ["Ga", 0.166, 0.8309, 0.5536], ["Ga", 0.0009, 0.0048, 0.5577], ["Ga", 0.1671, 0.3338, 0.5444], ["Ga", 0.3333, 0.6676, 0.5542], ["Ga", 0.3311, 0.164, 0.5563], ["Ga", 0.4964, 0.4979, 0.5562], ["Ga", 0.6673, 0.8402, 0.5551], ["Ga", 0.4964, 0.0003, 0.5535], ["Ga", 0.6658, 0.3339, 0.5466], ["Ga", 0.8334, 0.6704, 0.5578], ["Ga", 0.833, 0.1662, 0.5532], ["N", 0.1684, 0.667, 0.5396], ["N", 0.3313, 0.9997, 0.5415], ["N", 0.1679, 0.1667, 0.5408], ["N", 0.3342, 0.5029, 0.5405], ["N", 0.4987, 0.8338, 0.5415], ["N", 0.4976, 0.3324, 0.5415], ["N", 0.6644, 0.6687, 0.5434], ["N", 0.8346, 0.0014, 0.5415], ["N", 0.6661, 0.1668, 0.5401], ["N", 0.8344, 0.5028, 0.5418], ["N", 0.9994, 0.8356, 0.5429], ["N", 0.9973, 0.3319, 0.5404], ["Ga", 0.1681, 0.6679, 0.502], ["Ga", 0.3329, 0.9997, 0.503], ["Ga", 0.1663, 0.1628, 0.5021], ["Ga", 0.3364, 0.5035, 0.5017], ["Ga", 0.5003, 0.8333, 0.5029], ["Ga", 0.497, 0.333, 0.5024], ["Ga", 0.667, 0.6675, 0.5041], ["Ga", 0.834, 0.9992, 0.5031], ["Ga", 0.6662, 0.1649, 0.5015], ["Ga", 0.8349, 0.5031, 0.5022], ["Ga", 0.9996, 0.8337, 0.5039], ["Ga", 0.9974, 0.3328, 0.5012], ["N", 0.0, 0.5, 0.49], ["N", 0.1667, 0.8333, 0.49], ["N", 0.0, 0.0, 0.49], ["N", 0.1667, 0.3333, 0.49], ["N", 0.3333, 0.6667, 0.49], ["N", 0.3333, 0.1667, 0.49], ["N", 0.5, 0.5, 0.49], ["N", 0.6667, 0.8333, 0.49], ["N", 0.5, 0.0, 0.49], ["N", 0.6667, 0.3333, 0.49], ["N", 0.8333, 0.6667, 0.49], ["N", 0.8333, 0.1667, 0.49], ["Ga", 0.0, 0.5, 0.4514], ["Ga", 0.1667, 0.8333, 0.4514], ["Ga", 0.0, 0.0, 0.4514], ["Ga", 0.1667, 0.3333, 0.4514], ["Ga", 0.3333, 0.6667, 0.4514], ["Ga", 0.3333, 0.1667, 0.4514], ["Ga", 0.5, 0.5, 0.4514], ["Ga", 0.6667, 0.8333, 0.4514], ["Ga", 0.5, 0.0, 0.4514], ["Ga", 0.6667, 0.3333, 0.4514], ["Ga", 0.8333, 0.6667, 0.4514], ["Ga", 0.8333, 0.1667, 0.4514], ["N", 0.1667, 0.6667, 0.4387], ["N", 0.3333, 1.0, 0.4387], ["N", 0.1667, 0.1667, 0.4387], ["N", 0.3333, 0.5, 0.4387], ["N", 0.5, 0.8333, 0.4387], ["N", 0.5, 0.3333, 0.4387], ["N", 0.6667, 0.6667, 0.4387], ["N", 0.8333, 1.0, 0.4387], ["N", 0.6667, 0.1667, 0.4387], ["N", 0.8333, 0.5, 0.4387], ["N", 0.0, 0.8333, 0.4387], ["N", 1.0, 0.3333, 0.4387], ["Ga", 0.1667, 0.6667, 0.4001], ["Ga", 0.3333, 1.0, 0.4001], ["Ga", 0.1667, 0.1667, 0.4001], ["Ga", 0.3333, 0.5, 0.4001], ["Ga", 0.5, 0.8333, 0.4001], ["Ga", 0.5, 0.3333, 0.4001], ["Ga", 0.6667, 0.6667, 0.4001], ["Ga", 0.8333, 1.0, 0.4001], ["Ga", 0.6667, 0.1667, 0.4001], ["Ga", 0.8333, 0.5, 0.4001], ["Ga", 0.0, 0.8333, 0.4001], ["Ga", 1.0, 0.3333, 0.4001], ["N", 0.0, 0.5, 0.3875], ["N", 0.1667, 0.8333, 0.3875], ["N", 0.0, 0.0, 0.3875], ["N", 0.1667, 0.3333, 0.3875], ["N", 0.3333, 0.6667, 0.3875], ["N", 0.3333, 0.1667, 0.3875], ["N", 0.5, 0.5, 0.3875], ["N", 0.6667, 0.8333, 0.3875], ["N", 0.5, 0.0, 0.3875], ["N", 0.6667, 0.3333, 0.3875], ["N", 0.8333, 0.6667, 0.3875], ["N", 0.8333, 0.1667, 0.3875], ["Ga", 0.0, 0.5, 0.3488], ["Ga", 0.1667, 0.8333, 0.3488], ["Ga", 0.0, 0.0, 0.3488], ["Ga", 0.1667, 0.3333, 0.3488], ["Ga", 0.3333, 0.6667, 0.3488], ["Ga", 0.3333, 0.1667, 0.3488], ["Ga", 0.5, 0.5, 0.3488], ["Ga", 0.6667, 0.8333, 0.3488], ["Ga", 0.5, 0.0, 0.3488], ["Ga", 0.6667, 0.3333, 0.3488], ["Ga", 0.8333, 0.6667, 0.3488], ["Ga", 0.8333, 0.1667, 0.3488], ["N", 0.1667, 0.6667, 0.3362], ["N", 0.3333, 1.0, 0.3362], ["N", 0.1667, 0.1667, 0.3362], ["N", 0.3333, 0.5, 0.3362], ["N", 0.5, 0.8333, 0.3362], ["N", 0.5, 0.3333, 0.3362], ["N", 0.6667, 0.6667, 0.3362], ["N", 0.8333, 1.0, 0.3362], ["N", 0.6667, 0.1667, 0.3362], ["N", 0.8333, 0.5, 0.3362], ["N", 0.0, 0.8333, 0.3362], ["N", 1.0, 0.3333, 0.3362], ["H", 0.3333, 1.0, 0.316], ["H", 0.1667, 0.1667, 0.316], ["H", 0.3333, 0.5, 0.316], ["H", 0.5, 0.8333, 0.316], ["H", 0.6667, 0.6667, 0.316], ["H", 0.6667, 0.1667, 0.316], ["H", 0.8333, 0.5, 0.316], ["H", 0.0, 0.8333, 0.316], ["H", 1.0, 0.3333, 0.316], ["Ga", 0.0044, 0.5011, 0.9969], ["Ga", 0.1711, 0.8365, 0.9999], ["Ga", 0.0065, 0.0006, 0.002], ["Ga", 0.1676, 0.3351, 0.0099], ["Ga", 0.3371, 0.6747, 0.9994], ["Ga", 0.344, 0.1719, 0.9993], ["Ga", 0.5, 0.4971, 0.9984], ["Ga", 0.6647, 0.8283, 0.0029], ["Ga", 0.5081, 0.0046, 0.0013], ["Ga", 0.6732, 0.3375, 0.9964], ["Ga", 0.8316, 0.6706, 0.9999], ["Ga", 0.8385, 0.1621, 0.0004], ["N", 0.1692, 0.6697, 0.0118], ["N", 0.3387, 0.0028, 0.0125], ["N", 0.1729, 0.1685, 0.0132], ["N", 0.3341, 0.5055, 0.0128], ["N", 0.5023, 0.8346, 0.0141], ["N", 0.5055, 0.3343, 0.0123], ["N", 0.6637, 0.6621, 0.0134], ["N", 0.8361, 0.9944, 0.0131], ["N", 0.6763, 0.1715, 0.0121], ["N", 0.8395, 0.506, 0.0109], ["N", 0.0028, 0.8338, 0.0128], ["N", 0.9986, 0.3326, 0.0134], ["Ga", 0.1666, 0.6666, 0.0506], ["Ga", 0.3341, 0.0002, 0.0511], ["Ga", 0.1681, 0.1646, 0.0526], ["Ga", 0.3373, 0.5044, 0.052], ["Ga", 0.4998, 0.8335, 0.052], ["Ga", 0.5016, 0.3336, 0.0506], ["Ga", 0.6665, 0.6653, 0.0516], ["Ga", 0.8334, 0.9994, 0.0519], ["Ga", 0.6678, 0.1684, 0.0508], ["Ga", 0.8337, 0.5003, 0.0499], ["Ga", 0.0, 0.832, 0.0515], ["Ga", 0.9968, 0.3339, 0.0523], ["N", 0.0, 0.5, 0.0639], ["N", 0.1667, 0.8333, 0.0639], ["N", 0.0, 0.0, 0.0639], ["N", 0.1667, 0.3333, 0.0639], ["N", 0.3333, 0.6667, 0.0639], ["N", 0.3333, 0.1667, 0.0639], ["N", 0.5, 0.5, 0.0639], ["N", 0.6667, 0.8333, 0.0639], ["N", 0.5, 0.0, 0.0639], ["N", 0.6667, 0.3333, 0.0639], ["N", 0.8333, 0.6667, 0.0639], ["N", 0.8333, 0.1667, 0.0639], ["Ga", 0.0, 0.5, 0.1025], ["Ga", 0.1667, 0.8333, 0.1025], ["Ga", 0.0, 0.0, 0.1025], ["Ga", 0.1667, 0.3333, 0.1025], ["Ga", 0.3333, 0.6667, 0.1025], ["Ga", 0.3333, 0.1667, 0.1025], ["Ga", 0.5, 0.5, 0.1025], ["Ga", 0.6667, 0.8333, 0.1025], ["Ga", 0.5, 0.0, 0.1025], ["Ga", 0.6667, 0.3333, 0.1025], ["Ga", 0.8333, 0.6667, 0.1025], ["Ga", 0.8333, 0.1667, 0.1025], ["N", 0.1667, 0.6667, 0.1152], ["N", 0.3333, 1.0, 0.1152], ["N", 0.1667, 0.1667, 0.1152], ["N", 0.3333, 0.5, 0.1152], ["N", 0.5, 0.8333, 0.1152], ["N", 0.5, 0.3333, 0.1152], ["N", 0.6667, 0.6667, 0.1152], ["N", 0.8333, 1.0, 0.1152], ["N", 0.6667, 0.1667, 0.1152], ["N", 0.8333, 0.5, 0.1152], ["N", 0.0, 0.8333, 0.1152], ["N", 1.0, 0.3333, 0.1152], ["Ga", 0.1667, 0.6667, 0.1538], ["Ga", 0.3333, 1.0, 0.1538], ["Ga", 0.1667, 0.1667, 0.1538], ["Ga", 0.3333, 0.5, 0.1538], ["Ga", 0.5, 0.8333, 0.1538], ["Ga", 0.5, 0.3333, 0.1538], ["Ga", 0.6667, 0.6667, 0.1538], ["Ga", 0.8333, 1.0, 0.1538], ["Ga", 0.6667, 0.1667, 0.1538], ["Ga", 0.8333, 0.5, 0.1538], ["Ga", 0.0, 0.8333, 0.1538], ["Ga", 1.0, 0.3333, 0.1538], ["N", 0.0, 0.5, 0.1665], ["N", 0.1667, 0.8333, 0.1665], ["N", 0.0, 0.0, 0.1665], ["N", 0.1667, 0.3333, 0.1665], ["N", 0.3333, 0.6667, 0.1665], ["N", 0.3333, 0.1667, 0.1665], ["N", 0.5, 0.5, 0.1665], ["N", 0.6667, 0.8333, 0.1665], ["N", 0.5, 0.0, 0.1665], ["N", 0.6667, 0.3333, 0.1665], ["N", 0.8333, 0.6667, 0.1665], ["N", 0.8333, 0.1667, 0.1665], ["Ga", 0.0, 0.5, 0.2051], ["Ga", 0.1667, 0.8333, 0.2051], ["Ga", 0.0, 0.0, 0.2051], ["Ga", 0.1667, 0.3333, 0.2051], ["Ga", 0.3333, 0.6667, 0.2051], ["Ga", 0.3333, 0.1667, 0.2051], ["Ga", 0.5, 0.5, 0.2051], ["Ga", 0.6667, 0.8333, 0.2051], ["Ga", 0.5, 0.0, 0.2051], ["Ga", 0.6667, 0.3333, 0.2051], ["Ga", 0.8333, 0.6667, 0.2051], ["Ga", 0.8333, 0.1667, 0.2051], ["N", 0.1667, 0.6667, 0.2177], ["N", 0.3333, 1.0, 0.2177], ["N", 0.1667, 0.1667, 0.2177], ["N", 0.3333, 0.5, 0.2177], ["N", 0.5, 0.8333, 0.2177], ["N", 0.5, 0.3333, 0.2177], ["N", 0.6667, 0.6667, 0.2177], ["N", 0.8333, 1.0, 0.2177], ["N", 0.6667, 0.1667, 0.2177], ["N", 0.8333, 0.5, 0.2177], ["N", 0.0, 0.8333, 0.2177], ["N", 1.0, 0.3333, 0.2177], ["H", 0.3333, 1.0, 0.2379], ["H", 0.1667, 0.1667, 0.2379], ["H", 0.3333, 0.5, 0.2379], ["H", 0.5, 0.8333, 0.2379], ["H", 0.6667, 0.6667, 0.2379], ["H", 0.6667, 0.1667, 0.2379], ["H", 0.8333, 0.5, 0.2379], ["H", 0.0, 0.8333, 0.2379], ["H", 1.0, 0.3333, 0.2379], ["O", 0.3724, 0.8893, 0.7588], ["Si", 0.6682, 0.0277, 0.6013], ["Ba", 0.2411, 0.7629, 0.8433], ["Ba", 0.955, 0.6203, 0.9321], ["Ba", 0.2268, 0.4514, 0.6821], ["Ba", 0.8082, 0.983, 0.7916], ["O", 0.0562, 0.0316, 0.9635], ["Ba", 0.0657, 0.7362, 0.7805], ["O", 0.5434, 0.8751, 0.9219], ["O", 0.4593, 0.5133, 0.7224], ["O", 0.1402, 0.6348, 0.6318], ["Ba", 0.3956, 0.8292, 0.6542], ["Si", 0.5123, 0.8479, 0.9524], ["O", 0.8441, 0.9263, 0.9331], ["O", 0.4451, 0.414, 0.7897], ["O", 0.0381, 0.7808, 0.7291], ["O", 0.0643, 0.2495, 0.7135], ["O", 0.8231, 0.1595, 0.878], ["O", 0.8271, 0.6625, 0.5932], ["O", 0.885, 0.1372, 0.9661], ["Ba", 0.0355, 0.863, 0.6221], ["O", 0.0353, 0.4929, 0.9625], ["O", 0.0927, 0.9723, 0.8709], ["O", 0.8054, 0.7627, 0.7101], ["O", 0.912, 0.9375, 0.8339], ["O", 0.0154, 0.0383, 0.5923], ["O", 0.0163, 0.0072, 0.7292], ["O", 0.5463, 0.793, 0.8564], ["O", 0.8203, 0.7199, 0.9646], ["O", 0.3121, 0.6553, 0.5908], ["Ba", 0.5404, 0.7761, 0.7237], ["O", 0.8064, 0.1684, 0.5892], ["O", 0.6633, 0.0529, 0.6324], ["Ba", 0.889, 0.4116, 0.8635], ["O", 0.6695, 0.6749, 0.9196], ["O", 0.0374, 0.5061, 0.5874], ["Ba", 0.4148, 0.1902, 0.8111], ["O", 0.8055, 0.0582, 0.7328], ["O", 0.6557, 0.2953, 0.7792], ["O", 0.8216, 0.2177, 0.8069], ["Si", 0.4123, 0.8361, 0.7856], ["O", 0.1636, 0.8652, 0.9638], ["O", 0.1745, 0.1553, 0.8313], ["Ba", 0.4557, 0.1632, 0.6279], ["O", 0.3678, 0.7119, 0.9628], ["Ba", 0.3091, 0.9275, 0.713], ["Ba", 0.1811, 0.1109, 0.6809], ["O", 0.1301, 0.7687, 0.8919], ["O", 0.54, 0.9917, 0.9662], ["Si", 0.1682, 0.6503, 0.6006], ["O", 0.0156, 0.3041, 0.6523], ["Si", 0.7966, 0.7713, 0.6767], ["O", 0.2751, 0.6822, 0.7949], ["Si", 0.1926, 0.0108, 0.9511], ["O", 0.0281, 0.1886, 0.7651], ["O", 0.3504, 0.3181, 0.6521], ["Ba", 0.7405, 0.1971, 0.9286], ["O", 0.1818, 0.4971, 0.8486], ["O", 0.7855, 0.4167, 0.9047], ["Ba", 0.1311, 0.262, 0.8756], ["O", 0.9234, 0.9212, 0.6672], ["Si", 0.9552, 0.0769, 0.9458], ["Ba", 0.6309, 0.6567, 0.619], ["O", 0.3291, 0.4273, 0.9044], ["Ba", 0.8023, 0.0742, 0.6758], ["Ba", 0.8874, 0.3741, 0.6266], ["Si", 0.7619, 0.3269, 0.8039], ["Ba", 0.2101, 0.2992, 0.611], ["Ba", 0.5913, 0.0549, 0.8538], ["O", 0.6374, 0.81, 0.9649], ["O", 0.1283, 0.8964, 0.8212], ["Ba", 0.4561, 0.6089, 0.8185], ["O", 0.8567, 0.7914, 0.7617], ["O", 0.7575, 0.4233, 0.7163], ["Ba", 0.541, 0.3961, 0.925], ["O", 0.5497, 0.9819, 0.6953], ["O", 0.0387, 0.189, 0.9241], ["Si", 0.9286, 0.8364, 0.733], ["O", 0.3501, 0.0079, 0.8764], ["O", 0.6444, 0.7549, 0.6712], ["O", 0.1696, 0.79, 0.589], ["O", 0.1897, 0.0034, 0.9193], ["Ba", 0.7885, 0.9013, 0.8798], ["O", 0.273, 0.9763, 0.6548], ["O", 0.9032, 0.4846, 0.8012], ["Ba", 0.3875, 0.665, 0.8932], ["Ba", 0.2278, 0.4229, 0.9472], ["Si", 0.7347, 0.7677, 0.945], ["Ba", 0.665, 0.5171, 0.7582], ["Ba", 0.6445, 0.1802, 0.7335], ["O", 0.6804, 0.3408, 0.9614], ["Ba", 0.9764, 0.5891, 0.6935], ["O", 0.5429, 0.8071, 0.7809], ["O", 0.2561, 0.6804, 0.6942], ["O", 0.4655, 0.4825, 0.9642], ["Si", 0.197, 0.9364, 0.8895], ["Si", 0.0763, 0.9893, 0.8375], ["O", 0.5272, 0.0233, 0.5893], ["Ba", 0.3001, 0.3003, 0.7479], ["O", 0.672, 0.3095, 0.8311], ["O", 0.3973, 0.1957, 0.7162], ["O", 0.3178, 0.1529, 0.5914], ["O", 0.6659, 0.8838, 0.5915], ["Ba", 0.5578, 0.4248, 0.6889], ["O", 0.4587, 0.4733, 0.5907], ["O", 0.3247, 0.1499, 0.9627], ["Ba", 0.0877, 0.3832, 0.8023], ["O", 0.4421, 0.9442, 0.8101], ["O", 0.8115, 0.6455, 0.6632], ["Si", 0.973, 0.1326, 0.7355]]}, "structure_after_r2scan": {"lattice_angstrom": [[9.567, 5.524, 0.0], [-9.567, 5.524, 0.0], [0.0, 0.0, 50.653]], "sites_fractional": [["Ga", 0.0018, 0.501, 0.5518], ["Ga", 0.1632, 0.8292, 0.5539], ["Ga", 0.9992, 0.0013, 0.558], ["Ga", 0.1666, 0.3334, 0.5458], ["Ga", 0.3314, 0.6669, 0.5546], ["Ga", 0.3311, 0.1636, 0.5567], ["Ga", 0.4941, 0.4971, 0.5562], ["Ga", 0.6655, 0.8391, 0.5553], ["Ga", 0.4944, 0.999, 0.5537], ["Ga", 0.6646, 0.333, 0.5471], ["Ga", 0.83, 0.6677, 0.5578], ["Ga", 0.8305, 0.1641, 0.5534], ["N", 0.1669, 0.666, 0.5397], ["N", 0.3292, 0.998, 0.5416], ["N", 0.1669, 0.1659, 0.5412], ["N", 0.332, 0.5029, 0.5403], ["N", 0.497, 0.8329, 0.5415], ["N", 0.497, 0.3323, 0.5414], ["N", 0.6625, 0.6683, 0.5432], ["N", 0.8335, 0.0002, 0.5415], ["N", 0.6644, 0.1657, 0.5401], ["N", 0.8333, 0.5015, 0.5416], ["N", 0.997, 0.833, 0.5427], ["N", 0.9958, 0.33, 0.5405], ["Ga", 0.1681, 0.668, 0.5022], ["Ga", 0.3325, 0.9995, 0.5033], ["Ga", 0.1662, 0.1632, 0.5026], ["Ga", 0.3356, 0.5031, 0.502], ["Ga", 0.5, 0.833, 0.5032], ["Ga", 0.4971, 0.3331, 0.5026], ["Ga", 0.6667, 0.6676, 0.5043], ["Ga", 0.8338, 0.9989, 0.5034], ["Ga", 0.666, 0.1649, 0.5018], ["Ga", 0.8347, 0.5029, 0.5024], ["Ga", 0.9992, 0.8333, 0.5041], ["Ga", 0.9977, 0.3325, 0.5016], ["N", 0.0, 0.5, 0.49], ["N", 0.1667, 0.8333, 0.49], ["N", 0.0, 0.0, 0.49], ["N", 0.1667, 0.3333, 0.49], ["N", 0.3333, 0.6667, 0.49], ["N", 0.3333, 0.1667, 0.49], ["N", 0.5, 0.5, 0.49], ["N", 0.6667, 0.8333, 0.49], ["N", 0.5, 0.0, 0.49], ["N", 0.6667, 0.3333, 0.49], ["N", 0.8333, 0.6667, 0.49], ["N", 0.8333, 0.1667, 0.49], ["Ga", 0.0, 0.5, 0.4514], ["Ga", 0.1667, 0.8333, 0.4514], ["Ga", 0.0, 0.0, 0.4514], ["Ga", 0.1667, 0.3333, 0.4514], ["Ga", 0.3333, 0.6667, 0.4514], ["Ga", 0.3333, 0.1667, 0.4514], ["Ga", 0.5, 0.5, 0.4514], ["Ga", 0.6667, 0.8333, 0.4514], ["Ga", 0.5, 0.0, 0.4514], ["Ga", 0.6667, 0.3333, 0.4514], ["Ga", 0.8333, 0.6667, 0.4514], ["Ga", 0.8333, 0.1667, 0.4514], ["N", 0.1667, 0.6667, 0.4387], ["N", 0.3333, 1.0, 0.4387], ["N", 0.1667, 0.1667, 0.4387], ["N", 0.3333, 0.5, 0.4387], ["N", 0.5, 0.8333, 0.4387], ["N", 0.5, 0.3333, 0.4387], ["N", 0.6667, 0.6667, 0.4387], ["N", 0.8333, 1.0, 0.4387], ["N", 0.6667, 0.1667, 0.4387], ["N", 0.8333, 0.5, 0.4387], ["N", 0.0, 0.8333, 0.4387], ["N", 1.0, 0.3333, 0.4387], ["Ga", 0.1667, 0.6667, 0.4001], ["Ga", 0.3333, 1.0, 0.4001], ["Ga", 0.1667, 0.1667, 0.4001], ["Ga", 0.3333, 0.5, 0.4001], ["Ga", 0.5, 0.8333, 0.4001], ["Ga", 0.5, 0.3333, 0.4001], ["Ga", 0.6667, 0.6667, 0.4001], ["Ga", 0.8333, 1.0, 0.4001], ["Ga", 0.6667, 0.1667, 0.4001], ["Ga", 0.8333, 0.5, 0.4001], ["Ga", 0.0, 0.8333, 0.4001], ["Ga", 1.0, 0.3333, 0.4001], ["N", 0.0, 0.5, 0.3875], ["N", 0.1667, 0.8333, 0.3875], ["N", 0.0, 0.0, 0.3875], ["N", 0.1667, 0.3333, 0.3875], ["N", 0.3333, 0.6667, 0.3875], ["N", 0.3333, 0.1667, 0.3875], ["N", 0.5, 0.5, 0.3875], ["N", 0.6667, 0.8333, 0.3875], ["N", 0.5, 0.0, 0.3875], ["N", 0.6667, 0.3333, 0.3875], ["N", 0.8333, 0.6667, 0.3875], ["N", 0.8333, 0.1667, 0.3875], ["Ga", 0.0, 0.5, 0.3488], ["Ga", 0.1667, 0.8333, 0.3488], ["Ga", 0.0, 0.0, 0.3488], ["Ga", 0.1667, 0.3333, 0.3488], ["Ga", 0.3333, 0.6667, 0.3488], ["Ga", 0.3333, 0.1667, 0.3488], ["Ga", 0.5, 0.5, 0.3488], ["Ga", 0.6667, 0.8333, 0.3488], ["Ga", 0.5, 0.0, 0.3488], ["Ga", 0.6667, 0.3333, 0.3488], ["Ga", 0.8333, 0.6667, 0.3488], ["Ga", 0.8333, 0.1667, 0.3488], ["N", 0.1667, 0.6667, 0.3362], ["N", 0.3333, 1.0, 0.3362], ["N", 0.1667, 0.1667, 0.3362], ["N", 0.3333, 0.5, 0.3362], ["N", 0.5, 0.8333, 0.3362], ["N", 0.5, 0.3333, 0.3362], ["N", 0.6667, 0.6667, 0.3362], ["N", 0.8333, 1.0, 0.3362], ["N", 0.6667, 0.1667, 0.3362], ["N", 0.8333, 0.5, 0.3362], ["N", 0.0, 0.8333, 0.3362], ["N", 1.0, 0.3333, 0.3362], ["H", 0.3333, 1.0, 0.316], ["H", 0.1667, 0.1667, 0.316], ["H", 0.3333, 0.5, 0.316], ["H", 0.5, 0.8333, 0.316], ["H", 0.6667, 0.6667, 0.316], ["H", 0.6667, 0.1667, 0.316], ["H", 0.8333, 0.5, 0.316], ["H", 0.0, 0.8333, 0.316], ["H", 1.0, 0.3333, 0.316], ["Ga", 0.0031, 0.5002, 0.9966], ["Ga", 0.1699, 0.8353, 0.9998], ["Ga", 0.0049, 0.9994, 0.0018], ["Ga", 0.1675, 0.3349, 0.0087], ["Ga", 0.3358, 0.6732, 0.9995], ["Ga", 0.3426, 0.1701, 0.9986], ["Ga", 0.4984, 0.4953, 0.9983], ["Ga", 0.6638, 0.8268, 0.0028], ["Ga", 0.5074, 0.0029, 0.0005], ["Ga", 0.672, 0.3376, 0.9959], ["Ga", 0.8317, 0.671, 0.0005], ["Ga", 0.8374, 0.1615, 0.0001], ["N", 0.1684, 0.6689, 0.0119], ["N", 0.3386, 0.0018, 0.0122], ["N", 0.1721, 0.1677, 0.013], ["N", 0.3338, 0.5052, 0.013], ["N", 0.5021, 0.8339, 0.014], ["N", 0.5037, 0.3322, 0.0122], ["N", 0.6625, 0.6609, 0.0136], ["N", 0.8352, 0.9935, 0.0131], ["N", 0.6749, 0.1702, 0.0118], ["N", 0.8387, 0.5057, 0.011], ["N", 0.0032, 0.8344, 0.0132], ["N", 0.998, 0.3315, 0.0133], ["Ga", 0.1664, 0.6666, 0.0504], ["Ga", 0.3342, 0.0001, 0.0508], ["Ga", 0.1683, 0.165, 0.0522], ["Ga", 0.3367, 0.5039, 0.0518], ["Ga", 0.4997, 0.8336, 0.0518], ["Ga", 0.5013, 0.3332, 0.0504], ["Ga", 0.666, 0.665, 0.0515], ["Ga", 0.8333, 0.9993, 0.0516], ["Ga", 0.6675, 0.1682, 0.0504], ["Ga", 0.8336, 0.5001, 0.0498], ["Ga", 0.0002, 0.8323, 0.0515], ["Ga", 0.9971, 0.3338, 0.0519], ["N", 0.0, 0.5, 0.0639], ["N", 0.1667, 0.8333, 0.0639], ["N", 0.0, 0.0, 0.0639], ["N", 0.1667, 0.3333, 0.0639], ["N", 0.3333, 0.6667, 0.0639], ["N", 0.3333, 0.1667, 0.0639], ["N", 0.5, 0.5, 0.0639], ["N", 0.6667, 0.8333, 0.0639], ["N", 0.5, 0.0, 0.0639], ["N", 0.6667, 0.3333, 0.0639], ["N", 0.8333, 0.6667, 0.0639], ["N", 0.8333, 0.1667, 0.0639], ["Ga", 0.0, 0.5, 0.1025], ["Ga", 0.1667, 0.8333, 0.1025], ["Ga", 0.0, 0.0, 0.1025], ["Ga", 0.1667, 0.3333, 0.1025], ["Ga", 0.3333, 0.6667, 0.1025], ["Ga", 0.3333, 0.1667, 0.1025], ["Ga", 0.5, 0.5, 0.1025], ["Ga", 0.6667, 0.8333, 0.1025], ["Ga", 0.5, 0.0, 0.1025], ["Ga", 0.6667, 0.3333, 0.1025], ["Ga", 0.8333, 0.6667, 0.1025], ["Ga", 0.8333, 0.1667, 0.1025], ["N", 0.1667, 0.6667, 0.1152], ["N", 0.3333, 1.0, 0.1152], ["N", 0.1667, 0.1667, 0.1152], ["N", 0.3333, 0.5, 0.1152], ["N", 0.5, 0.8333, 0.1152], ["N", 0.5, 0.3333, 0.1152], ["N", 0.6667, 0.6667, 0.1152], ["N", 0.8333, 1.0, 0.1152], ["N", 0.6667, 0.1667, 0.1152], ["N", 0.8333, 0.5, 0.1152], ["N", 0.0, 0.8333, 0.1152], ["N", 1.0, 0.3333, 0.1152], ["Ga", 0.1667, 0.6667, 0.1538], ["Ga", 0.3333, 1.0, 0.1538], ["Ga", 0.1667, 0.1667, 0.1538], ["Ga", 0.3333, 0.5, 0.1538], ["Ga", 0.5, 0.8333, 0.1538], ["Ga", 0.5, 0.3333, 0.1538], ["Ga", 0.6667, 0.6667, 0.1538], ["Ga", 0.8333, 1.0, 0.1538], ["Ga", 0.6667, 0.1667, 0.1538], ["Ga", 0.8333, 0.5, 0.1538], ["Ga", 0.0, 0.8333, 0.1538], ["Ga", 1.0, 0.3333, 0.1538], ["N", 0.0, 0.5, 0.1665], ["N", 0.1667, 0.8333, 0.1665], ["N", 0.0, 0.0, 0.1665], ["N", 0.1667, 0.3333, 0.1665], ["N", 0.3333, 0.6667, 0.1665], ["N", 0.3333, 0.1667, 0.1665], ["N", 0.5, 0.5, 0.1665], ["N", 0.6667, 0.8333, 0.1665], ["N", 0.5, 0.0, 0.1665], ["N", 0.6667, 0.3333, 0.1665], ["N", 0.8333, 0.6667, 0.1665], ["N", 0.8333, 0.1667, 0.1665], ["Ga", 0.0, 0.5, 0.2051], ["Ga", 0.1667, 0.8333, 0.2051], ["Ga", 0.0, 0.0, 0.2051], ["Ga", 0.1667, 0.3333, 0.2051], ["Ga", 0.3333, 0.6667, 0.2051], ["Ga", 0.3333, 0.1667, 0.2051], ["Ga", 0.5, 0.5, 0.2051], ["Ga", 0.6667, 0.8333, 0.2051], ["Ga", 0.5, 0.0, 0.2051], ["Ga", 0.6667, 0.3333, 0.2051], ["Ga", 0.8333, 0.6667, 0.2051], ["Ga", 0.8333, 0.1667, 0.2051], ["N", 0.1667, 0.6667, 0.2177], ["N", 0.3333, 1.0, 0.2177], ["N", 0.1667, 0.1667, 0.2177], ["N", 0.3333, 0.5, 0.2177], ["N", 0.5, 0.8333, 0.2177], ["N", 0.5, 0.3333, 0.2177], ["N", 0.6667, 0.6667, 0.2177], ["N", 0.8333, 1.0, 0.2177], ["N", 0.6667, 0.1667, 0.2177], ["N", 0.8333, 0.5, 0.2177], ["N", 0.0, 0.8333, 0.2177], ["N", 1.0, 0.3333, 0.2177], ["H", 0.3333, 1.0, 0.2379], ["H", 0.1667, 0.1667, 0.2379], ["H", 0.3333, 0.5, 0.2379], ["H", 0.5, 0.8333, 0.2379], ["H", 0.6667, 0.6667, 0.2379], ["H", 0.6667, 0.1667, 0.2379], ["H", 0.8333, 0.5, 0.2379], ["H", 0.0, 0.8333, 0.2379], ["H", 1.0, 0.3333, 0.2379], ["O", 0.3627, 0.8807, 0.7569], ["Si", 0.6625, 0.0236, 0.6015], ["Ba", 0.2115, 0.7562, 0.8414], ["Ba", 0.9331, 0.6077, 0.932], ["Ba", 0.2079, 0.4447, 0.6848], ["Ba", 0.7821, 0.9708, 0.7922], ["O", 0.0515, 0.029, 0.9635], ["Ba", 0.0331, 0.7228, 0.7805], ["O", 0.5357, 0.8585, 0.9214], ["O", 0.4209, 0.4996, 0.7223], ["O", 0.1297, 0.6292, 0.6317], ["Ba", 0.3813, 0.8155, 0.6559], ["Si", 0.5082, 0.839, 0.952], ["O", 0.8382, 0.924, 0.9332], ["O", 0.4124, 0.4016, 0.7905], ["O", 0.0093, 0.7685, 0.73], ["O", 0.0271, 0.233, 0.7135], ["O", 0.8019, 0.1526, 0.8788], ["O", 0.8143, 0.6519, 0.5929], ["O", 0.8799, 0.1347, 0.9659], ["Ba", 0.0188, 0.8438, 0.6242], ["O", 0.0308, 0.49, 0.9623], ["O", 0.0667, 0.9561, 0.8717], ["O", 0.777, 0.7485, 0.7103], ["O", 0.8799, 0.923, 0.8357], ["O", 0.0148, 0.0267, 0.5926], ["O", 0.9871, 0.9941, 0.7292], ["O", 0.5089, 0.781, 0.8573], ["O", 0.8239, 0.7248, 0.9658], ["O", 0.3075, 0.6581, 0.591], ["Ba", 0.5145, 0.7678, 0.7254], ["O", 0.8021, 0.1633, 0.5892], ["O", 0.6563, 0.0481, 0.6326], ["Ba", 0.8645, 0.4053, 0.8623], ["O", 0.6805, 0.667, 0.9207], ["O", 0.0328, 0.5008, 0.5873], ["Ba", 0.3819, 0.1777, 0.8121], ["O", 0.7734, 0.0396, 0.7342], ["O", 0.6189, 0.2787, 0.78], ["O", 0.7893, 0.2062, 0.8076], ["Si", 0.3874, 0.8253, 0.785], ["O", 0.157, 0.8594, 0.9639], ["O", 0.1424, 0.1432, 0.8327], ["Ba", 0.4421, 0.1475, 0.6307], ["O", 0.3633, 0.7063, 0.9631], ["Ba", 0.2792, 0.9166, 0.7124], ["Ba", 0.1548, 0.1058, 0.6806], ["O", 0.1114, 0.757, 0.8928], ["O", 0.537, 0.9845, 0.9654], ["Si", 0.1605, 0.6465, 0.6007], ["O", 0.0107, 0.2863, 0.652], ["Si", 0.7687, 0.7571, 0.677], ["O", 0.2451, 0.6734, 0.7935], ["Si", 0.1849, 0.0042, 0.9508], ["O", 0.9995, 0.1759, 0.7654], ["O", 0.3405, 0.3061, 0.6521], ["Ba", 0.7307, 0.1898, 0.9273], ["O", 0.1444, 0.4876, 0.8482], ["O", 0.7642, 0.4072, 0.9046], ["Ba", 0.1051, 0.2575, 0.875], ["O", 0.8976, 0.9055, 0.6673], ["Si", 0.9506, 0.0745, 0.9456], ["Ba", 0.6186, 0.65, 0.6193], ["O", 0.3126, 0.437, 0.9037], ["Ba", 0.7828, 0.0624, 0.677], ["Ba", 0.8859, 0.3619, 0.6272], ["Si", 0.7282, 0.3142, 0.8042], ["Ba", 0.2029, 0.287, 0.6118], ["Ba", 0.5719, 0.0455, 0.8521], ["O", 0.6329, 0.8023, 0.9649], ["O", 0.096, 0.8874, 0.8209], ["Ba", 0.4225, 0.595, 0.8193], ["O", 0.8258, 0.7793, 0.7621], ["O", 0.7298, 0.4122, 0.7185], ["Ba", 0.5299, 0.3915, 0.9239], ["O", 0.5244, 0.9713, 0.695], ["O", 0.0344, 0.1864, 0.924], ["Si", 0.899, 0.8237, 0.7334], ["O", 0.3263, 0.9938, 0.8754], ["O", 0.6178, 0.7434, 0.6711], ["O", 0.1573, 0.7843, 0.5891], ["O", 0.1771, 0.9961, 0.9192], ["Ba", 0.7522, 0.8804, 0.8808], ["O", 0.247, 0.9624, 0.6559], ["O", 0.8677, 0.4725, 0.8007], ["Ba", 0.3408, 0.6669, 0.893], ["Ba", 0.2214, 0.4195, 0.9468], ["Si", 0.7362, 0.7655, 0.9455], ["Ba", 0.6351, 0.5026, 0.7597], ["Ba", 0.6117, 0.1618, 0.7349], ["O", 0.6779, 0.3435, 0.9611], ["Ba", 0.9469, 0.5771, 0.6953], ["O", 0.5167, 0.7921, 0.7825], ["O", 0.2277, 0.6689, 0.6944], ["O", 0.4588, 0.4745, 0.9644], ["Si", 0.1756, 0.9244, 0.8895], ["Si", 0.0451, 0.9767, 0.8386], ["O", 0.5231, 0.0207, 0.5893], ["Ba", 0.2699, 0.2869, 0.7488], ["O", 0.6422, 0.3005, 0.8317], ["O", 0.3661, 0.1843, 0.7164], ["O", 0.328, 0.159, 0.5916], ["O", 0.6613, 0.8803, 0.5915], ["Ba", 0.5322, 0.4151, 0.6902], ["O", 0.4485, 0.4739, 0.5901], ["O", 0.3196, 0.1425, 0.9623], ["Ba", 0.0554, 0.3764, 0.8012], ["O", 0.4114, 0.9333, 0.8092], ["O", 0.7816, 0.6296, 0.6636], ["Si", 0.9415, 0.1175, 0.736]]}, "definitions": "The barrier for holes is the channel's valence edge less the insulator's, and that for electrons is the insulator's conduction edge less the channel's. By our own rule, the glass's valence edge passes over one filled level for every 20 anions, which in oxides usually puts it 0.2 to 0.7 eV under the highest, and with nitrogen can put it further. Its conduction edge passes over up to as many empty levels that are spread over fewer than ten atoms.", "run_times": ["r²SCAN and HSE06 on the channel's crystal (4 atoms): 11 s on 16 vCPUs (Intel Xeon).", "melt, quench and vibrations of the glass with PET-MAD, 6 runs (99 atoms): 3,023 to 3,166 s each on 4 vCPUs (AMD EPYC).", "r²SCAN relaxation of the glass in the DFT code, 6 runs (99 atoms): 298 to 809 s each on 16 vCPUs (AMD EPYC, Intel Xeon).", "levels of the glass in the DFT code, once with HSE06 and twice with dielectric-dependent PBE0, 6 runs (99 atoms): 233 to 550 s each on 16 vCPUs (AMD EPYC, Intel Xeon).", "melt and quench of the insulator on the channel with PET-MAD, 10 runs (278 atoms): 773 to 8,882 s each on 16 vCPUs (AMD EPYC, Intel Xeon).", "r²SCAN relaxation of the stack in the DFT code, 10 runs (368 atoms): 432 to 838 s each on 16 vCPUs (AMD EPYC)."]}